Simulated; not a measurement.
{"formula": "CsHoCdTe3", "space_group": "Cmcm", "property": "point defect", "of": {"defect": "Cd on Ho's site"}, "method": {"name": "HSE06 supercell at one k-point, with the atoms held where r²SCAN+rVV10 left them after a search in PBEsol, and corrected for its size", "program": "VASP 6.6.1, with our DFT code for the band gap and the permittivities, and pydefect 0.10.1 for the correction", "known_error": "This sort of defect wasn't checked systematically, but donors' levels deeper than 0.1 eV were 0.3 eV from measured ones on average, and anion vacancies' 0.5 eV; it binds localised holes less deeply than our study in r²SCAN, by up to 2 eV in the widest gaps."}, "notes": ["Charges from +1 to −1 were calculated, in a supercell of 48 atoms whose images lie 10.7 Å apart. There, at one mean-value k-point, away from Γ, VASP relaxed nine defect structures with PBEsol, and then, with r²SCAN+rVV10, the best at each charge that the defect held. A relaxation stops, often at its first step in the second functional, once it is predicted to gain under 4 meV more in the first or 8 meV in the second, and that gain is counted. One that runs out of steps may have up to 50 meV left. The size correction (after Kumagai and Oba) uses a static permittivity of 7.3 to 14.3 by axis.", "This Cd has no valence electron left to give once the defect's charge is −1, so at +1 the further holes are on the host's atoms. Only the nearest neighbours are listed, so longer bonds may be left out.", "The remaining notes are on the crystal's structure and ground state.", "Ho is calculated as trivalent, with its 4f electrons held in the core, so their moment and levels are left out. Its PAW file is pslibrary's, regenerated with an added f projector that was set by agreement with VASP.", "The gap in r²SCAN+rVV10 is typically 20 to 30% too narrow, by our tests.", "With spin–orbit coupling a gap in r²SCAN+rVV10 is usually too narrow, so it needn't be nearer the real one than the gap without.", "The ground state's values with spin–orbit coupling are our DFT code's without it, plus the changes that VASP finds in r²SCAN, since our DFT code can't add it with our PAW files that hold 4f electrons in the core."], "caution": "Some of these results are doubtful; see the notes after them.", "structure": {"cell": {"a": 4.476, "b": 16.729, "c": 11.731}, "sites": [["Cs", "4c", 0, 0.2512, 0.25], ["Ho", "4a", 0, 0, 0], ["Cd", "4c", 0, 0.5414, 0.25], ["Te", "4c", 0, 0.936, 0.25], ["Te", "8f", 0, 0.3758, 0.5442]], "relaxed_in": "r²SCAN+rVV10", "starting_structure": "a measured one from the Crystallography Open Database"}, "values": {"host_band_gap_eV": 2.19, "stable_charges": null, "transition_levels": [{"charges": "+1/-1", "above_valence_band_eV": null, "below_conduction_band_eV": null}]}, "ground_state": {"method": "r²SCAN+rVV10", "program": "our DFT code", "energy_above_hull_meV_per_atom": 0, "magnetic_order_without_4f_moments": "none"}, "notes_on_the_results": {"notes": ["VASP then ran HSE06 on four of the defect's structures and on the perfect cell, with the atoms held. Those are the states that were stable in r²SCAN or might become so, and the hybrid hasn't tested any other charge. The valence-band top is the perfect cell's highest level, moved by r²SCAN's step from its k-point to the true top, and the gap of 2.2 eV is HSE06's by our DFT code. These values leave out spin–orbit coupling, which narrows the ground state's gap by 0.25 eV. The 4f electrons of Ho are held in the core, so any band edge, level or trapping that they would bring is left out.", "As the Fermi level rises through the gap, the defect's charge seems to go from +1 to −1. (+1/−1) isn't settled: at a charge of 0, the study in r²SCAN, with self-interaction taken out, traps its hole, and the hybrid binds it less than that study does, and by under 0.6 eV if at all, on a structure from that study. Whatever that state's energy, the charges +1 and −1 cross 0.25 eV above the valence-band top and 1.94 eV below the conduction-band bottom, so the acceptor level is at least that deep. The charge of +1 may not be stable at all, since the state at a charge of 0 may lie lower.", "Counting from the valence-band top, the study from r²SCAN+rVV10's energies, in the same gap, has (0/−1) at 0.42 eV. That study's energy at a charge of 0 isn't plain r²SCAN's, whose self-interaction tends to spread a carrier. The trapped hole's energy is taken from its orbital, as calculated in the same structure without that carrier.", "At a charge of −1, it has 6 Te at 3.04 to 3.21 Å and 4 Cd at 3.74 Å, where Ho had 6 Te at 3.11 Å and 4 Cd at 3.75 Å. At a charge of +1, it has 6 Te at 2.83 to 3.30 Å and 2 Cd at 3.41 to 3.47 Å, where Ho had 6 Te at 3.11 Å and 4 Cd at 3.75 Å (of which 2 Cd are now 4.22 to 4.29 Å away), and lies 0.7 Å off the site, and 2 Te atoms have moved 0.8 Å towards the defect's site, and two Te have formed a bond of 2.82 Å.", "With self-interaction taken out, the study in r²SCAN traps a hole 0.42 eV from the valence-band top, at a charge of 0. Methods can differ by half an eV or more on such a carrier, even on one structure.", "These further numbers aren't settled. A state at a charge of 0 isn't counted, since a carrier is bound less than in r²SCAN with its self-interaction taken out. If it is counted, then by HSE06's own states, at +1, 0 and −1, the metastable (0/−1) lies 0.23 eV above the valence-band top.", "No starting structure put a second hole into the first one's distortion, so a state with two may lie lower than any here, which would deepen its level or add one.", "The remaining notes are on the crystal's structure and ground state.", "The ground state's band edges weren't searched for again with spin–orbit coupling, so its gap with that may be too wide."]}, "run_times": {"this_property": ["Our DFT code, r²SCAN single point, 2 runs (12 atoms): 14 s (24 k-points) and 29 s (120 k-points) on 4 vCPUs (Intel Xeon).", "Our DFT code, r²SCAN single point with band energies (12 atoms, 24 k-points, bands at 48 k-points): 6 s on 16 vCPUs (AMD EPYC).", "Our DFT code, r²SCAN single point with band energies, 2 runs (12 atoms): 20 s (24 k-points, bands at 8 k-points) and 31 s (81 k-points, bands at 4 k-points) on 4 vCPUs (Intel Xeon).", "Our DFT code, HSE06 single point with band energies (12 atoms, 24 k-points, bands at 1 k-point): 2.5 min on 16 vCPUs (AMD EPYC).", "Our DFT code, r²SCAN DFPT Γ-point phonons, permittivity and Born charges with their ground state (12 atoms, 48 k-points, 256-point k-mesh for the field's response in a reduced basis): 9.7 min on 16 vCPUs (AMD EPYC).", "pydefect, finite-size charge corrections, 15 runs: 2 to 4 s each on 4 vCPUs (AMD EPYC), summing to 34 s.", "Its runs, timed or not, include those on the perfect crystal, and the semilocal search for the defect's structures."]}}